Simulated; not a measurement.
{"formula": "HfS2", "space_group": "P-3m1", "property": "a dopant's or impurity's charge states, levels and formation energy", "of": {"defect": "interstitial Ti"}, "series": ["Guests between the atoms in HfS2 (P-3m1)", "Ti between the atoms in different crystals"], "results": {"r²SCAN+rVV10": {"method": {"name": "r²SCAN+rVV10 supercell at one k-point, searched from several starting structures in PBEsol, corrected for its size, and set against HSE06's band edges, with the energies of the states that are stable or nearly so from a larger supercell of 108 atoms at four k-points", "program": "VASP 6.6.1 for the supercells and the alignment of the band edges, and our DFT code for the host's permittivities, gap in HSE06 and competing phases, with our own scripts for the search, the relaxations and the size correction", "known_error": "As it's run here, against 10 measured levels of interstitials (all in Si or Ge), this method was 0.08 eV off on average, or 7% of the gap (18% at worst), where guessing mid-gap is 27% off. Any that it didn't find in the gap (2) count as at its edge. That passed our mark. The tests of the method as it's run here weren't blind: the calculation, and our rules for which values count, were refined after results on those cases had been seen, though nothing was fitted to them. Formation energies were checked only for 8 interstitial 3d metals in Si, and were 0.43 eV (16%) from measured ones on average, and mostly too low.", "formation_energies": "They are VASP's, all lowered by 0.09 eV, which is our DFT code's difference from it on single points at a charge of +2, each with its own elements. That is because VASP's PAW files here are lighter."}, "values": {"host_band_gap_in_HSE06_eV": 1.85, "stable_charges": [4, 3, 2, 1, 0], "further_charges_may_be_stable": true, "transition_levels": [{"charges": "+4/+3", "above_valence_band_eV": 0.67, "below_conduction_band_eV": 1.18}, {"charges": "+3/+2", "above_valence_band_eV": 0.9, "below_conduction_band_eV": 0.95}, {"charges": "+2/+1", "above_valence_band_eV": 1.47, "below_conduction_band_eV": 0.39}, {"charges": "+1/0", "above_valence_band_eV": null, "below_conduction_band_eV": null}], "formation_energy_with_fermi_level_at_valence_band_top_eV": {"+4": -4.25, "+3": -3.58, "+2": -2.68, "+1": -1.21, "0": null}, "formation_energy_with_fermi_level_in_mid_gap_eV": -0.83, "growth_for_these_energies": {"favours_the_defect": "most", "chemical_potentials_from_elements_at_0_K_eV": {"Ti": -1.59}, "in_equilibrium_with": ["solid TiS from the Materials Project", "solid Hf₃S₅ (structure from our own calculations)"]}, "unpaired_electrons": {"+4": 0, "+3": 1, "+2": 2, "+1": 1}, "capture_of_a_carrier": {"check_of_the_relaxation_energy": {"method": "r²SCAN+rVV10 in VASP, on its own structures, corrected for each cell's size", "in_the_first_supercell_at_one_k_point_eV": 0.22, "in_108_atoms_with_four_k_points_eV": 0.21}, "charge_before": 3, "captures": "electron", "zero_phonon_line_eV": 0.95, "relaxation_energy_eV": 0.22, "mean_phonon_energy_meV": 36, "huang_rhys_factor": 6.0, "classical_barrier_to_nonradiative_capture_eV": 0.62, "emission_peak_if_radiative_eV": 0.74, "emission_width_at_300_K_eV": 0.27}}, "bader_charges": {"method": "Bader's partition of r²SCAN+rVV10's density in our DFT code, on VASP's structures and spins, in units of e. They are usually much smaller than formal charges.", "by_the_cell's_charge": {"+4": {"guest": 1.88, "nearest_neighbours": [{"element": "S", "count": 6, "mean_charge": -1.07, "in_the_perfect_crystal": -1.12}]}, "+3": {"guest": 1.77, "nearest_neighbours": [{"element": "S", "count": 6, "mean_charge": -1.17, "in_the_perfect_crystal": -1.12}]}, "+2": {"guest": 1.59, "nearest_neighbours": [{"element": "S", "count": 6, "mean_charge": -1.2, "in_the_perfect_crystal": -1.12}]}, "+1": {"guest": 1.53, "nearest_neighbours": [{"element": "Hf", "count": 2, "mean_charge": 2.14, "in_the_perfect_crystal": 2.25}, {"element": "S", "count": 6, "mean_charge": -1.21, "in_the_perfect_crystal": -1.12}]}}}, "second_code": {"method": "Our DFT code repeated the stable states in r²SCAN+rVV10 as single points on VASP's structures and spins, with its own PAW files and its own energies of the elements. It then searched each for a lower electronic state, with the spin free and the atoms held. The structures, the band edges, any change in a larger supercell and any hydrogen-like estimate are taken from the first calculation, so those aren't checked.", "levels_above_valence_band": {"(+4/+3)": {"VASP_eV": 0.67, "dft_eV": 0.64, "difference_as_percent_of_the_gap": -1.9}, "(+3/+2)": {"VASP_eV": 0.9, "dft_eV": 0.91, "difference_as_percent_of_the_gap": 0.3}, "(+2/+1)": {"VASP_eV": 1.47, "dft_eV": 1.46, "difference_as_percent_of_the_gap": -0.4}}, "formation_energy_from_the_elements_in_mid_gap": {"VASP_eV": -2.33, "dft_eV": -2.42, "difference_as_percent": -3.7}, "search_by_charge": {"+4": "It found no state more than 0.05 eV lower.", "+3": "It found no state more than 0.05 eV lower.", "+2": "It found no state more than 0.05 eV lower.", "+1": "It found no state more than 0.05 eV lower."}}, "g0w0": {"method": "Our DFT code ran G₀W₀ from r²SCAN, without spin–orbit coupling, on the host's own cell, with a k-mesh of 5×5×3, and on the defect's closed shells, with the supercell's 54 sites and one k-point. A closed shell's quasiparticle gives the level with the atoms held, and our own code corrects that for the cell's size, taking its charge as a point. VASP's energy of the relaxation that follows is added where an electron leaves, and subtracted where one arrives. A level that takes several electrons at once is the mean of its steps. These levels weren't converged in the cell's size or checked against measurements, and a d or f level can depend strongly on the functional from which G₀W₀ starts.", "host's_gap_eV": 2.15, "levels": {"(+4/+3)": {"r²SCAN+rVV10's_level_as_percent_of_HSE06's_gap": 36, "G₀W₀'s_level_above_its_valence_band_eV": 0.85, "as_percent_of_its_gap": 40, "steps": [{"from_charge": 4, "to_charge": 3, "G₀W₀'s_level_with_the_atoms_held_eV": 1.84, "r²SCAN+rVV10's_relaxation_energy_eV": 0.3, "change_in_a_larger_supercell_eV": -0.69, "doubt": "The guest has a host atom's site at a charge of +4 but not at +3, so this relaxation energy includes that rearrangement."}]}}}}, "HSE06": {"method": {"name": "HSE06 supercell at one k-point, with the atoms relaxed from where r²SCAN+rVV10 left them after a search in PBEsol, and corrected for its size, with r²SCAN+rVV10's changes of energy in a larger supercell of 108 atoms at four k-points", "program": "Our DFT code, after the semilocal runs in VASP 6.6.1, with our own scripts for the search, the relaxations and the size correction", "known_error": "As it's run here, against 9 measured levels of interstitials (all in Si or Ge), this method was 0.13 eV off on average, or 12% of the gap (28% at worst), where guessing mid-gap is 26% off. Any that it didn't find in the gap (2) count as at its edge. That missed our pass mark, since it lacked over a fifth of the levels. It gave no value for 1 more. The tests of the method as it's run here weren't blind: the calculation, and our rules for which values count, were refined after results on those cases had been seen, though nothing was fitted to them."}, "values": {"host_band_gap_eV": 1.86, "stable_charges": [4, 3, 2, 1, 0], "further_charges_may_be_stable": true, "transition_levels": [{"charges": "+4/+3", "above_valence_band_eV": 0.34, "below_conduction_band_eV": 1.52}, {"charges": "+3/+2", "above_valence_band_eV": 0.94, "below_conduction_band_eV": 0.92}, {"charges": "+2/+1", "above_valence_band_eV": 1.67, "below_conduction_band_eV": 0.19, "doubt": "One of its states may have a widely spread carrier, so it is less sure"}, {"charges": "+1/0", "above_valence_band_eV": null, "below_conduction_band_eV": null}], "capture_of_a_carrier": {"check_of_the_relaxation_energy": {"method": "r²SCAN+rVV10 in VASP, on its own structures, corrected for each cell's size", "in_the_first_supercell_at_one_k_point_eV": 0.34, "in_108_atoms_with_four_k_points_eV": 0.27, "note": "If the defect's level is nearly degenerate, those four can hide a real Jahn–Teller distortion, and that cell's value may itself be too low."}, "charge_before": 2, "captures": "hole", "zero_phonon_line_eV": 0.94, "relaxation_energy_eV": 0.46, "mean_phonon_energy_meV": 33, "huang_rhys_factor": 14.1, "classical_barrier_to_nonradiative_capture_eV": 0.13, "emission_peak_if_radiative_eV": 0.48, "emission_width_at_300_K_eV": 0.39}}}, "DD-RSH-CAM": {"method": {"name": "DD-RSH-CAM supercell at one k-point, with the atoms relaxed from where r²SCAN+rVV10 left them after a search in PBEsol, and corrected for its size, with r²SCAN+rVV10's changes of energy in a larger supercell of 108 atoms at four k-points", "program": "Our DFT code, after the semilocal runs in VASP 6.6.1, with our own scripts for the search, the relaxations and the size correction", "known_error": "As it's run here, against 9 measured levels of interstitials (all in Si or Ge), this method was 0.23 eV off on average, or 20% of the gap (54% at worst), and mostly too high, where guessing mid-gap is 26% off. Any that it didn't find in the gap (2) count as at its edge. That missed our pass mark, since it lacked over a fifth of the levels. It gave no value for 1 more. The tests of the method as it's run here weren't blind: the calculation, and our rules for which values count, were refined after results on those cases had been seen, though nothing was fitted to them."}, "values": {"stable_charges": null, "transition_levels": null}}}, "agreement": "The functionals r²SCAN+rVV10 and HSE06 agree that this defect can turn positive (a donor level), and that it is stable at a charge of +4, +3, +2, +1 and 0. A level counts here however deep it is, and needn't dope the crystal. Further charges may be stable in each. The defect has no settled list of charges in DD-RSH-CAM. Of the levels that can be compared, (+4/+3) differs most: r²SCAN+rVV10 and HSE06 put it 36% and 18% of the way up their gaps, and differ by 18% of the gap. Levels that aren't settled in r²SCAN+rVV10, HSE06 and DD-RSH-CAM are left out of this comparison, and may differ more. These results aren't independent: the hybrids start from r²SCAN+rVV10's structures and spins, or from each other's, and try no other charge, and r²SCAN+rVV10 takes HSE06's band edges.", "formation_energy_from_the_elements_in_mid_gap": {"about": "The guest comes from its element at 0 K, and any atom that it replaces returns to its own, so no compound limits their chemical potentials. The Fermi level is in the middle of HSE06's gap, and each method has its own lowest charge there. The elements have r²SCAN's structures and magnetic orders in each method, but for weak moments and moves worth under 0.05 eV, and any change that r²SCAN found in a larger supercell is added in each. Unless it's noted otherwise, the r²SCAN and rev-vdW-DF2 values are VASP's, shifted by our DFT code's difference from it on single points in r²SCAN. The HSE06 value comes from the same code and supercells as its levels, with no dispersion forces. The rev-vdW-DF2 value comes from single points in VASP on r²SCAN's structures and spins, at each charge within 0.5 eV of the lowest in r²SCAN. HSE06's and rev-vdW-DF2's formation energies haven't been checked against measurements. The charge in mid-gap is +2 in r²SCAN+rVV10, +3 in HSE06, +3 in rev-vdW-DF2. HSE06's value rests on elemental Ti, and a hybrid is poorly suited to a metal with partly filled d bands.", "r²SCAN+rVV10": {"program": "VASP, shifted towards our DFT code", "charge": 2, "energy_eV": -2.42}, "HSE06": {"program": "our DFT code", "charge": 3, "energy_eV": -2.65, "by_charge_with_fermi_level_at_valence_band_top_eV": {"+4": -5.79, "+3": -5.45, "+2": -4.51, "+1": -2.83}}, "rev-vdW-DF2": {"program": "VASP, shifted towards our DFT code", "charge": 3, "energy_eV": -2.17}, "agreement": {"on_the_sign": "they agree", "spread_eV": 0.48, "spread_as_percent_of_the_mean_size": 20}}, "explaining_quantities": {"about": "These are for the first supercell, and the charges that came out stable, except those whose energy is only an estimate. Each functional relaxes from the last one's structure, and stops once it's predicted to gain under 8 meV more (16 in r²SCAN, after its first step), so distances may be a few hundredths of an Å off its own minimum, or still the last one's. One k-point can split bonds that should be equal, by as much as 6% for a soft centre in a narrow gap, and so a splitting of that size doesn't show a real distortion. A guest's move off its site may be false too. Orbitals are Kohn–Sham ones at the supercell's one k-point, which misses the band edges, and count from that functional's own valence-band top with no correction for the cell's charge, so they aren't transition levels. The nearest atoms needn't all be bonded.", "host_band_edges_on_r²SCAN+rVV10's_structure_with_the_mean_potentials_aligned": {"r²SCAN+rVV10": {"valence_band_top_eV": 0.0, "conduction_band_bottom_eV": 1.35}, "HSE06": {"valence_band_top_eV": -0.3, "conduction_band_bottom_eV": 1.55}}, "host_static_permittivity_in_r²SCAN_principal_values": [5.4, 35.5, 35.5], "r²SCAN+rVV10": {"moments_and_shares": "within VASP's atomic spheres", "by_charge": {"+4": {"nearest_atoms_Å": {"S": [2.33, 2.34, 2.34, 2.63, 2.63, 2.66]}, "largest_move_of_a_host_atom_Å": 2.92, "the_cell's_moment_μB": 0, "highest_filled_orbital": {"eV": -0.35, "percent_on_the_guest": 1}, "lowest_empty_orbital": {"eV": 1.15, "percent_on_the_guest": 46}}, "+3": {"nearest_atoms_Å": {"S": [2.49, 2.49, 2.49, 2.49, 2.5, 2.5]}, "largest_move_of_a_host_atom_Å": 0.23, "the_cell's_moment_μB": 1, "moment_on_the_guest_μB": 0.68, "highest_filled_orbital": {"eV": 0.44, "percent_on_the_guest": 62}, "lowest_empty_orbital": {"eV": 1.05, "percent_on_the_guest": 77}}, "+2": {"nearest_atoms_Å": {"S": [2.52, 2.52, 2.52, 2.52, 2.53, 2.53], "Hf": [3.14, 3.14]}, "largest_move_of_a_host_atom_Å": 0.2, "the_cell's_moment_μB": 2, "moment_on_the_guest_μB": 1.2, "highest_filled_orbital": {"eV": 0.99, "percent_on_the_guest": 78}, "lowest_empty_orbital": {"eV": 1.41, "percent_on_the_guest": 14}}, "+1": {"nearest_atoms_Å": {"S": [2.53, 2.53, 2.54, 2.54, 2.54, 2.55], "Hf": [3.05, 3.05]}, "largest_move_of_a_host_atom_Å": 0.11, "the_cell's_moment_μB": 1, "moment_on_the_guest_μB": 0.82, "highest_filled_orbital": {"eV": 1.16, "percent_on_the_guest": 30}, "lowest_empty_orbital": {"eV": 1.51, "percent_on_the_guest": 3}}}}, "HSE06": {"moments_and_shares": "Hirshfeld's and Voronoi's, in our DFT code", "by_charge": {"+4": {"nearest_atoms_Å": {"S": [2.31, 2.32, 2.32, 2.61, 2.62, 2.63]}, "largest_move_of_a_host_atom_Å": 2.93, "the_cell's_moment_μB": 0, "highest_filled_orbital": {"eV": -0.37, "percent_on_the_guest": 1}, "lowest_empty_orbital": {"eV": 1.74, "percent_on_the_guest": 23}}, "+3": {"nearest_atoms_Å": {"S": [2.48, 2.48, 2.51, 2.51, 2.51, 2.51]}, "largest_move_of_a_host_atom_Å": 0.36, "the_cell's_moment_μB": 1, "moment_on_the_guest_μB": 0.9, "highest_filled_orbital": {"eV": -0.22, "percent_on_the_guest": 45}, "lowest_empty_orbital": {"eV": 1.73, "percent_on_the_guest": 30}}, "+2": {"nearest_atoms_Å": {"S": [2.54, 2.54, 2.54, 2.54, 2.54, 2.54], "Hf": [3.17, 3.17]}, "largest_move_of_a_host_atom_Å": 0.23, "the_cell's_moment_μB": 2, "moment_on_the_guest_μB": 1.39, "highest_filled_orbital": {"eV": 0.83, "percent_on_the_guest": 45}, "lowest_empty_orbital": {"eV": 1.99, "percent_on_the_guest": 5}}, "+1": {"nearest_atoms_Å": {"S": [2.53, 2.53, 2.54, 2.54, 2.55, 2.55], "Hf": [3.08, 3.08]}, "largest_move_of_a_host_atom_Å": 0.14, "the_cell's_moment_μB": 1, "moment_on_the_guest_μB": 1.18, "highest_filled_orbital": {"eV": 1.63, "percent_on_the_guest": 12}, "lowest_empty_orbital": {"eV": 1.99, "percent_on_the_guest": 1}}}}, "DD-RSH-CAM": {"moments_and_shares": "Hirshfeld's and Voronoi's, in our DFT code", "by_charge": {"+4": {"is_settled": false, "nearest_atoms_Å": {"S": [2.31, 2.32, 2.32, 2.59, 2.6, 2.62]}, "largest_move_of_a_host_atom_Å": 2.93, "the_cell's_moment_μB": 0, "highest_filled_orbital": {"eV": -0.37, "percent_on_the_guest": 1}, "lowest_empty_orbital": {"eV": 1.98, "percent_on_the_guest": 16}}, "+3": {"is_settled": false, "nearest_atoms_Å": {"S": [2.49, 2.49, 2.51, 2.51, 2.51, 2.51]}, "largest_move_of_a_host_atom_Å": 0.37, "the_cell's_moment_μB": 1, "moment_on_the_guest_μB": 0.92, "highest_filled_orbital": {"eV": -0.33, "percent_on_the_guest": 2}, "lowest_empty_orbital": {"eV": 2.01, "percent_on_the_guest": 22}}, "+2": {"is_settled": false, "nearest_atoms_Å": {"S": [2.55, 2.55, 2.55, 2.55, 2.55, 2.55]}, "largest_move_of_a_host_atom_Å": 0.25, "the_cell's_moment_μB": 2, "moment_on_the_guest_μB": 1.45, "highest_filled_orbital": {"eV": 0.73, "percent_on_the_guest": 46}, "lowest_empty_orbital": {"eV": 2.22, "percent_on_the_guest": 4}}, "+1": {"is_settled": false, "nearest_atoms_Å": {"S": [2.53, 2.53, 2.54, 2.54, 2.56, 2.56], "Hf": [3.13, 3.13]}, "largest_move_of_a_host_atom_Å": 0.19, "the_cell's_moment_μB": 1, "moment_on_the_guest_μB": 1.34, "highest_filled_orbital": {"eV": 1.68, "percent_on_the_guest": 6}, "lowest_empty_orbital": {"eV": 2.18, "percent_on_the_guest": 1}}}}}, "structure": {"host": {"relaxed_in": "r²SCAN+rVV10", "relaxed_by": "our DFT code", "cell": {"a": 3.63, "c": 5.88}, "sites": [["Hf", "1a", 0, 0, 0], ["S", "2d", "1/3", "2/3", 0.2446]], "starting_structure": "a calculated one from the Materials Project"}, "defect_in_r²SCAN+rVV10": {"supercell_vectors_Å": [[10.891, 0.0, 0.0], [5.446, 9.432, 0.0], [0.0, 0.0, 11.76]], "the_16_nearest_atoms_from_the_guest_by_charge_Å": {"+4": [["S", 1.77, 1.03, -1.1], ["S", -0.02, -2.06, -1.11], ["S", -1.79, 1.02, -1.11], ["S", 1.71, -1.0, 1.73], ["S", -0.01, 1.99, 1.73], ["S", -1.74, -1.0, 1.74], ["Hf", -0.02, -0.01, 3.27], ["Hf", 1.8, -3.2, 0.32], ["Hf", 3.68, 0.02, 0.32], ["Hf", 1.85, 3.18, 0.32], ["Hf", -1.88, 3.17, 0.32], ["Hf", -1.83, -3.2, 0.32], ["Hf", -3.69, 0.02, 0.31], ["S", 3.59, -2.09, -1.06], ["S", -0.01, 4.16, -1.06], ["S", -3.62, -2.09, -1.07]], "+3": [["S", 0.0, 2.01, -1.46], ["S", 0.0, -2.01, 1.46], ["S", 1.75, -1.01, -1.47], ["S", -1.75, 1.0, 1.47], ["S", -1.75, -1.01, -1.47], ["S", 1.75, 1.01, 1.47], ["Hf", 0.01, 0.0, -3.17], ["Hf", -0.01, 0.0, 3.17], ["S", 0.0, 4.15, 1.43], ["S", -3.6, 2.08, -1.44], ["S", 0.0, -4.16, -1.43], ["S", 3.6, -2.08, 1.44], ["S", -3.61, -2.08, 1.44], ["S", 3.61, 2.08, -1.44], ["Hf", 1.81, 3.18, 2.92], ["Hf", -1.81, -3.18, -2.92]], "+2": [["S", 0.01, 2.04, -1.48], ["S", -0.01, -2.04, 1.49], ["S", 1.77, -1.01, -1.49], ["S", -1.77, 1.01, 1.49], ["S", -1.77, -1.02, -1.49], ["S", 1.77, 1.02, 1.49], ["Hf", 0.01, 0.0, -3.14], ["Hf", -0.01, 0.0, 3.14], ["S", -3.6, 2.08, -1.44], ["S", 3.6, -2.08, 1.45], ["S", 0.0, -4.16, -1.44], ["S", 0.0, 4.16, 1.44], ["S", 3.61, 2.08, -1.45], ["S", -3.61, -2.08, 1.45], ["Hf", 1.81, 3.17, 2.92], ["Hf", -1.81, -3.17, -2.92]], "+1": [["S", 1.79, 1.02, 1.47], ["S", -1.79, -1.03, -1.47], ["S", -1.81, 1.01, 1.47], ["S", 1.8, -1.01, -1.47], ["S", 0.02, 2.07, -1.47], ["S", -0.03, -2.08, 1.47], ["Hf", 0.01, 0.01, -3.05], ["Hf", -0.01, -0.01, 3.05], ["S", 0.0, 4.16, 1.45], ["S", -3.61, 2.08, -1.45], ["S", 3.61, -2.09, 1.45], ["S", 0.01, -4.17, -1.46], ["S", 3.63, 2.09, -1.46], ["S", -3.63, -2.1, 1.46], ["Hf", 1.81, 3.16, 2.93], ["Hf", 3.64, -0.03, 2.93]]}}}, "notes": {"on all the methods": ["Charges from +4 to 0 were calculated, in a supercell of 54 atoms whose images lie 10.9 Å apart. There, at one mean-value k-point, away from Γ, VASP relaxed 81 defect structures with PBEsol, and then, with r²SCAN+rVV10, the best at each charge that the defect held. A relaxation stops, often at its first step in the second functional, once it is predicted to gain under 4 meV more in the first or 8 meV in the second (16 after its first step), and that gain is counted. One that runs out of steps may have up to 50 meV left. The size correction (after Kumagai and Oba) uses a static permittivity of 5 to 36 by axis. Of the structures in PBEsol, 60 began from random places, at charges of +4, +3, +2, +1 and 0. Where PBEsol left other forms near the best there, the lowest few were relaxed in r²SCAN+rVV10 too. Last, two in PBEsol began from the best structure of a nearby charge. That stage, with its finds carried to nearby charges, lowered the first supercell's own state by 0.48 eV at +4. Since the first supercell's size can decide between close structures, two more of them, at charges of +4 and +3, were relaxed in r²SCAN+rVV10 in a larger one too. No clearly lower state came of that.", "Only its likeliest places and some random ones were calculated, so a lower one may have been missed.", "A guest that takes a host atom's site, and leaves that atom between the others, can count as this defect too, but the search often misses such forms. The values aren't compared with those of the two as separate defects, which may cost less.", "At a charge of +4 it has in effect taken one Hf's site in the first supercell, so the atom without a site is the host's.", "At a charge of +4 the larger supercell changed the energy by far more than is usual, so the two cells may have relaxed to different structures, and the energies and levels there are less sure.", "Every value leaves out spin–orbit coupling, which in r²SCAN+rVV10 hardly changes the host's gap.", "The host was relaxed with its symmetry kept. On a coarser k-mesh that both codes took, VASP's gap with the supercell's PAW files differs from our DFT code's in HSE06 by −0.019 eV (−1.0%), and in DD-RSH-CAM by −0.070 eV (−3.4%). The conduction-band bottom is set by our DFT code's gap, so depths below it from VASP's cells would change by as much against VASP's own.", "DD-RSH-CAM's share of exact exchange comes from the electronic permittivity in r²SCAN, and wasn't made self-consistent. Fitted to the screening in the random-phase approximation on r²SCAN's bands, its inverse range is 1.31 Å⁻¹.", "The search can still miss a lower structure. In 91 settled defects of a random sample, twelve further random starting structures at each charge that they held lowered the least energy at some Fermi level by over 0.1 eV in 11, in r²SCAN's first supercell. The median of those falls was 0.4 eV (17% of the gap), and the largest 1.9 eV. Counting unstable charges too, 27 of 424 states fell by over 0.1 eV. This record's values include no such further random structures.", "At a charge of +4, the stage with random starts replaced the search's earlier state, for a gain of under 0.5 eV. That earlier state may not have gone on to any larger supercell or hybrid, where it could be the lower. ", "To scale any error here, 0.1 eV is 5.4% of this crystal's gap in HSE06. The tests and other runs of ours that the methods' notes cite mostly used earlier builds of the programs."], "on r²SCAN+rVV10": ["Aligned by the mean electrostatic potential, HSE06's valence-band top lies 0.30 eV below r²SCAN+rVV10's, and its conduction-band bottom 0.20 eV above r²SCAN+rVV10's, whose gap is 1.35 eV with the supercell's settings. Unless it is said below, a deep level stays put while those edges move, so its depth changes by that edge's shift.", "With r²SCAN+rVV10, VASP also relaxed the states that are stable or nearly so in a larger supercell, of 108 atoms whose images lie 13.9 Å apart, and corrected them likewise. That changed their energies by +1.41 eV at +4, +0.73 eV at +3, +0.97 eV at +3 with the electron trapped, +0.35 eV at +2 and +0.16 eV at +1. In that cell they and the perfect crystal were last relaxed with four k-points in place of one, which by itself changed their energies by up to 0.02 eV, except that a state with a trapped or a widely spread carrier kept one, and takes that change from a state without it. The results include those changes, while the structures and the relaxation that follows a capture are the first cell's. Any other charge takes the change of the nearest one that was repeated without a trapped carrier. Counting from the valence-band top, the first cell alone gave (+4/+3) at 1.25 eV; (+3/+2) at 1.39 eV; (+2/+1) at 1.66 eV; (+1/0) not settled. A still larger cell might move (+4/+3), (+3/+2), (+2/+1) and the formation energy by up to as much again, either way.", "The level (+1/0) isn't given: a further electron may well be held like the one before it, but this method can't show how deeply. It isn't known whether the defect can turn negative.", "At a charge of +4, it has 6 S at 2.33 to 2.66 Å, and one Hf atom has moved 2.9 Å away from it. At a charge of +3, with one unpaired electron and 81% of the atoms' spin on one Ti, it has 6 S at 2.49 Å. At a charge of +2, with two unpaired electrons and 74% of the atoms' spin on one Ti, it has 6 S at 2.52 Å. At a charge of +1, with one unpaired electron and 84% of the atoms' spin on one Ti, it has 6 S at 2.54 Å and 2 Hf at 3.05 Å.", "From its element at 0 K, whatever else that would form, it costs 1.59 eV less.", "At a charge of +3 the defect can capture an electron from the conduction-band bottom, which frees 0.95 eV. The atoms then move, by 1.1 amu^½ Å in mass-weighted distance, and give 0.22 eV to phonons, so the emission peaks at 0.74 eV. Of that relaxation, 0.11 eV is the correction for the cell's size, mostly for the ions' polarisation beyond it. The motion and its forces are only those within the cell. By the forces that set off that motion, the phonons' mean energy is 36 meV, and so the Huang–Rhys factor is 6.0. That makes the band 0.21 eV wide at half its height in the cold, and 0.27 eV at 300 K. The two states' parabolas cross 0.62 eV up, which is the classical barrier to capture without light. Any error in HSE06's gap passes into these energies. Stiff modes rule the phonons' mean energy, so the Huang–Rhys factor is a lower bound. This isn't the light of a transition within Ti's own d or f shells, which wasn't calculated. In our tests of an earlier version of this method in GaN, emission peaks were 0.15 to 0.9 eV too low, or 4 to 26% of its gap.", "Where Ti has a partly filled d or f shell, its levels are less sure, since r²SCAN misplaces such a shell.", "These further numbers aren't settled. By r²SCAN+rVV10's own states, at +4, +3, +2, +1 and 0, (+1/0) lies 0.41 eV inside the conduction band. A carrier in a wide orbital is counted from its band edge there, and moves with it from r²SCAN to HSE06. The energy of so spread an electron depends on the cell. At its one k-point, the perfect crystal's lowest empty level lies 0.23 eV above the conduction-band bottom.", "These numbers aren't settled, and are only for information. With the Fermi level at the valence-band top, the formation energy came out at 0.62 eV or less at a charge of 0. A bound isn't a run's energy, but that of the next charge with a weakly bound carrier added.", "With the Fermi level less than 1.34 eV above the valence-band top its energy is below zero, so it would form until it had pushed the Fermi level back.", "The charge +3 is stable by only 0.12 eV, which is within this method's error, so it may not be stable at all.", "The chemical potentials rest on energies at 0 K in r²SCAN+rVV10, by our DFT code, of the elements, the host and any competing phases, each relaxed within its symmetry and searched for lower magnetic states in small cells. Those phases were picked from lists of known and predicted crystals by earlier calculations and learned potentials' estimates, so one may have been missed. Unmeasured cells that seem to be only the host with a little of the guest weren't counted.", "The potentials depend on a compound of which our lists have no measured structure. If it isn't really so stable, the defect would usually cost less.", "Only the nearest neighbours are listed, so longer bonds may be left out."], "on HSE06": ["Our DFT code then relaxed the perfect cell and eight of the defect's structures in HSE06, on the same lattice but without dispersion forces. The perfect cell's atoms moved by up to 0.01 Å, which gained 0.01 eV, and the defect's structures were given the same moves beforehand. The valence-band top and the gap of 1.86 eV are HSE06's by our DFT code for the crystal's own cell, whose atoms were relaxed likewise, but on a k-mesh and with its symmetry kept. That widened the gap by 0.01 eV.", "A carrier is widely spread in the hybrid. Such an electron's level is less sure, and for interstitial 3d metals in Si has come out too shallow.", "At each structure's end our DFT code searched for a lower electronic state, with the net spin free. The atoms were held in that search, so it can miss a state that is lower only once they have moved. At a charge of 0 it found a state 0.21 eV lower, with a net moment of 0.0 μB, which isn't counted, since a carrier is in a band or a wide orbital there, which gains too much by exchange with itself in so small a cell.", "With r²SCAN+rVV10, VASP also relaxed the states that are stable or nearly so in a larger supercell, of 108 atoms whose images lie 13.9 Å apart, and corrected them likewise. That changed their energies by +1.41 eV at +4, +0.73 eV at +3, +0.35 eV at +2 and +0.16 eV at +1. In that cell they and the perfect crystal were last relaxed with four k-points in place of one, which by itself changed their energies by up to 0.02 eV, except that a state with a trapped or a widely spread carrier kept one, and takes that change from a state without it. HSE06 wasn't run in that cell, and its energies at those charges are given the same changes. A still larger cell might move a level by up to as much again, either way. Any other charge takes the change of the nearest one that was repeated without a trapped carrier. Where its own electron is spread and not trapped, that state takes the change of the one without it.", "As the Fermi level rises through the gap, the defect's charge goes from +4 to +3, then +2, then +1, then 0. (+4/+3) lies 0.34 eV above the valence-band top and 1.52 eV below the conduction-band bottom. (+3/+2) lies 0.94 eV above the valence-band top and 0.92 eV below the conduction-band bottom. (+2/+1) lies 1.67 eV above the valence-band top and 0.19 eV below the conduction-band bottom. (+1/0) isn't settled: at a charge of 0, a further electron may well be held like the one before it, but this method can't show by how much. It isn't known whether the defect can turn negative.", "Counting from the valence-band top, the study from r²SCAN+rVV10's energies, in HSE06's gap of 1.85 eV on r²SCAN's structure, has (+4/+3) at 0.67 eV; (+3/+2) at 0.90 eV; (+2/+1) at 1.47 eV; (+1/0) not settled.", "At a charge of +4, it has 6 S at 2.31 to 2.63 Å, and one Hf atom has moved 2.9 Å away from it. At a charge of +3, with one unpaired electron and 88% of the atoms' spin on one Ti, it has 6 S at 2.48 to 2.51 Å. At a charge of +2, with two unpaired electrons and 70% of the atoms' spin on one Ti, it has 6 S at 2.54 Å. At a charge of +1, with one unpaired electron and 72% of the atoms' spin on one Ti, it has 6 S at 2.54 Å and 2 Hf at 3.08 Å.", "The defect's own relaxation in HSE06 gained 0.03 eV at +4, 0.12 eV at +3, 0.05 eV at +2, 0.03 eV at +1 and 0.03 eV at 0. At a charge of +1 a carrier has a wide orbital, which in so small a cell gains up to 0.11 eV too much by exchange with itself, so it may be bound that much less.", "At a charge of +2 the defect can capture a hole from the valence-band top, which frees 0.94 eV. The atoms then move, by 2.8 amu^½ Å in mass-weighted distance, and give 0.46 eV to phonons, so the emission peaks at 0.48 eV. Of that relaxation, 0.24 eV is the correction for the cell's size, mostly for the ions' polarisation beyond it. The motion and its forces are only those within the cell. By the forces that set off that motion, the phonons' mean energy is 33 meV, and so the Huang–Rhys factor is 14. That makes the band 0.29 eV wide at half its height in the cold, and 0.39 eV at 300 K. The two states' parabolas cross 0.13 eV up, which is the classical barrier to capture without light. Any error in HSE06's gap passes into these energies. Stiff modes rule the phonons' mean energy, so the Huang–Rhys factor is a lower bound. This isn't the light of a transition within Ti's own d or f shells, which wasn't calculated. This hybrid's light, as it's calculated here, wasn't checked against measurement.", "Where Ti has a partly filled d or f shell, its levels are less sure, since its starting structures and spins come from semilocal functionals, and a hybrid too can misplace such a shell.", "These further numbers aren't settled. By HSE06's own states, at +4, +3, +2, +1 and 0, (+1/0) lies 0.34 eV inside the conduction band. The energy of so spread an electron depends on the cell. At its one k-point, the perfect crystal's lowest empty level lies 0.24 eV above the conduction-band bottom, and the electron gains up to 0.11 eV by exchange with itself.", "Only the nearest neighbours are listed, so longer bonds may be left out."], "on DD-RSH-CAM": ["Our DFT code then relaxed the perfect cell and eight of the defect's structures in DD-RSH-CAM, on the same lattice but without dispersion forces. The perfect cell's atoms moved by up to 0.01 Å, which gained 0.02 eV, and the defect's structures were given the same moves beforehand. The valence-band top and the gap of 2.07 eV are DD-RSH-CAM's by our DFT code for the crystal's own cell, whose atoms were relaxed likewise, but on a k-mesh and with its symmetry kept. That hardly changed the gap. DD-RSH-CAM's share of exact exchange falls from 100% at short range to 13% at long range, which is the inverse of the crystal's electronic permittivity, and is half way between at 0.4 Å. Where a band edge is made of d levels whose shell isn't full, DD-RSH-CAM's gap can be far too wide: by 1 to 3 eV in the monoxides from MnO to NiO (Liu et al., 2020, J. Phys.: Condens. Matter 32, 015502). In our tests it is 0.7 eV too wide in TiO₂, whose shell is empty, and in LiCoO₂, whose cobalt has no moment, it is 6.5 eV where HSE06 gives 4.2.", "At each structure's end our DFT code searched for a lower electronic state, with the net spin free. The atoms were held in that search, so it can miss a state that is lower only once they have moved. At a charge of 0 it found a state 0.36 eV lower, with a net moment of 0.0 μB, which isn't counted, since a carrier is in a band or a wide orbital there, which gains too much by exchange with itself in so small a cell.", "With r²SCAN+rVV10, VASP also relaxed the states that are stable or nearly so in a larger supercell, of 108 atoms whose images lie 13.9 Å apart, and corrected them likewise. That changed their energies by +1.41 eV at +4, +0.73 eV at +3, +0.35 eV at +2 and +0.16 eV at +1. In that cell they and the perfect crystal were last relaxed with four k-points in place of one, which by itself changed their energies by up to 0.02 eV, except that a state with a trapped or a widely spread carrier kept one, and takes that change from a state without it. DD-RSH-CAM wasn't run in that cell, and its energies at those charges are given the same changes. A still larger cell might move a level by up to as much again, either way. Any other charge takes the change of the nearest one that was repeated without a trapped carrier. Where its own electron is spread and not trapped, that state takes the change of the one without it.", "Its levels in DD-RSH-CAM aren't settled, since at a charge of +1 a carrier has a wide orbital, which in so small a cell gains up to 0.2 eV too much by exchange with itself.", "Counting from the valence-band top, the study from r²SCAN+rVV10's energies, in HSE06's gap of 1.9 eV, has (+4/+3) at 0.67 eV; (+3/+2) at 0.90 eV; (+2/+1) at 1.47 eV; (+1/0) not settled. That puts (+4/+3) 1.18 eV, (+3/+2) 0.95 eV and (+2/+1) 0.38 eV below HSE06's conduction-band bottom.", "These further numbers aren't settled. By DD-RSH-CAM's own states, at +4, +3, +2, +1 and 0, (+4/+3) lies 0.27 eV above the valence-band top, (+3/+2) lies 0.98 eV below the conduction-band bottom and (+2/+1) lies 0.27 eV below the conduction-band bottom. The energy of so spread an electron depends on the cell. At its one k-point, the perfect crystal's lowest empty level lies 0.25 eV above the conduction-band bottom, and the electron gains up to 0.23 eV by exchange with itself."]}, "run_times": ["HSE06 single point, with a search for lower states, in our DFT code, 2 runs (54 to 55 atoms): 465 to 1,007 s each on 8 vCPUs (AMD EPYC, Intel Xeon).", "HSE06 relaxation, with a search for lower states, in our DFT code, 9 runs (54 to 55 atoms): 226 to 6,445 s each on 8 vCPUs (AMD EPYC, Intel Xeon).", "HSE06 band edges of the host in our DFT code, 2 runs (3 atoms): 10 to 19 s each on 16 vCPUs (AMD EPYC, Intel Xeon).", "HSE06 relaxation of the host's own cell in our DFT code (3 atoms): 13 s on 8 vCPUs (Intel Xeon).", "DD-RSH-CAM single point, with a search for lower states, in our DFT code (54 atoms): 1,431 s on 8 vCPUs (Intel Xeon).", "DD-RSH-CAM relaxation, with a search for lower states, in our DFT code, 9 runs (54 to 55 atoms): 456 to 8,705 s each on 8 vCPUs (AMD EPYC, Intel Xeon).", "DD-RSH-CAM band edges of the host in our DFT code, 2 runs (3 atoms): 7 to 24 s each on 16 vCPUs (AMD EPYC, Intel Xeon).", "DD-RSH-CAM relaxation of the host's own cell in our DFT code (3 atoms): 11 s on 8 vCPUs (AMD EPYC).", "HSE06 single point of a reference in our DFT code (2 atoms): 21 s on 8 vCPUs (AMD EPYC).", "r²SCAN+rVV10 single point, with a search for lower states, in our DFT code, 5 runs (54 to 55 atoms): 54 to 177 s each on 8 vCPUs (AMD EPYC, Intel Xeon).", "r²SCAN+rVV10 single point of a reference in our DFT code (2 atoms): 5 s on 8 vCPUs (AMD EPYC).", "G₀W₀ of the host in our DFT code (3 atoms): 11 s on 16 vCPUs (AMD EPYC).", "G₀W₀ of a doped supercell in our DFT code (55 atoms): 162 s on 16 vCPUs (Intel Xeon)."]}